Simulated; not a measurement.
{"formula": "HgIn3F3", "space_group": "P2_1/m", "property": "optical response and colour of a metal", "method": {"name": "r²SCAN+rVV10", "program": "dft", "known_error": "In our tests on 21 metals, its reflectance near 633 nm missed the measured one by 4 percentage points in the median, but by 19 to 28 in copper, TiN and AuAl₂, and in an earlier test by 38 in VN."}, "notes": ["The spectrum is that of independent particles, without local fields or spin–orbit coupling. The free electrons' damping isn't calculated, but taken as 0.1 eV. The transitions between bands are smeared by 0.1 eV, and their lifetimes, which would smooth peaks and dips, are left out.", "A reflectance is a flat surface's at normal incidence, and the colour is that of its mirror reflection in daylight. They and ε are means over polarisations. The film is free-standing and has that mean ε, and the sunlight is AM1.5G. The sphere is far smaller than the wavelength, and a value for a range is a mean over photon energy.", "The lowest plasmon is taken as the first energy at which ε₁ rises through zero with an ε₂ under 2, or under 5 if that zero is sharp. The strongest peak of energy loss can lie far higher."], "caution": "The crystal's structure or ground state is in some doubt; see the notes after the results.", "structure": {"cell": {"a": 8.663, "b": 3.839, "c": 9.909, "beta": 117.95}, "sites": [["Hg", "2e", 0.0154, 0.25, 0.2934], ["In", "2e", 0.2168, 0.25, 0.6377], ["In", "2e", 0.3611, 0.25, 0.3071], ["In", "2e", 0.7003, 0.25, 0.9929], ["F", "2e", 0.3876, 0.25, 0.9069], ["F", "2e", 0.4815, 0.25, 0.5789], ["F", "2e", 0.6173, 0.25, 0.2969]], "relaxed_in": "r²SCAN+rVV10", "starting_structure": "a calculated one from the Alexandria database"}, "values": {"unscreened_plasma_energy_of_free_electrons_eV": 1.73, "least_unscreened_plasma_energy_over_polarisations_eV": 0.95, "polarisation_of_plasmon_and_onset": "in the direction in which the crystal conducts best", "lowest_plasmon_eV": 6.13, "interband_onset_eV": null, "reflectance_percent": {"450 nm": 48, "550 nm": 39, "633 nm": 38, "650 nm": 38}, "permittivity_at_633_nm": {"ε1": 7.7, "ε2": 8.8}, "interband_ε2": {"0.5 eV": 35, "0.75 eV": 13, "1 eV": 8.6, "1.25 eV": 6.6, "1.5 eV": 5.9, "2 eV": 8.6, "3 eV": 9.7, "5 eV": 3.7}, "colour_CIELAB": {"L*": 69, "a*": 0, "b*": -9, "C*": 9}, "sunlight_absorbed_by_an_opaque_piece_percent": 60, "daylight_through_a_10_nm_film_percent": 38, "width_of_hyperbolic_range_eV": 0.0, "absorption_of_a_small_sphere_in_water_um2_per_um3": {"400 to 700 nm": 14, "700 to 1350 nm": 4.9}, "mean_interband_ε2_from_800_to_2500_nm": 11}, "ground_state": {"method": "r²SCAN+rVV10", "program": "dft", "energy_above_hull_meV_per_atom": 87, "magnetic_order": "none"}, "notes_on_the_results": {"notes": ["The free electrons' plasma energy is 1.73 eV (2.5 at 4° from c, 1.4 along b and 1.0 nearly perpendicular to the bc plane). The plasmon is given for light polarised in the direction in which the crystal conducts best. That polarisation's ε₁ first rises through zero at 0.22 eV, but with an ε₂ of 140 that is too damped to count as a plasmon. The lowest zero that is sharp, or has little loss, is the plasmon at 6.13 eV.", "Up to 8 eV, the mean ε₂ of the transitions between bands has a local peak of 15 at 2.6 eV. For light polarised in the direction in which the crystal conducts best, the ε₂ of the transitions between bands is already over 1 at 0.3 eV, the lowest energy that is looked at, so no onset is given. A clear window, in which it stays under 1 just above the plasmon, is looked for only where the plasmon lies under 5 eV.", "At 633 nm, by axis, ε is −0.06 + 13i at 9° from c, 11 + 5.6i nearly perpendicular to the bc plane and 12 + 7.9i along b. Depending on the polarisation, the reflectance runs from 32 to 46%, a contrast of 14 points.", "The absorption of a small sphere of it in water has no strong, clear peak between 0.5 and 5 eV, but rises to 106 μm² per μm³ by 5 eV. The sphere's plasmon needs ε₁ near −3.5 and a small ε₂.", "From 2.40 eV to 4.44 eV, ε₁ is negative for one polarisation and positive for another, and that is the widest of several such stretches. But to count as hyperbolic it has to be larger in size than ε₂ in both, and no such range is 0.05 eV wide. Within that stretch it comes nearest at 2.73 eV, where ε is −8.1 + 14i at 3° from c and 7.3 + 13i nearly perpendicular to the bc plane.", "The remaining notes are on the crystal's structure and ground state.", "The crystal's relaxation moved far from the starting structure."]}, "run_times": {"this_property": ["r²SCAN+rVV10 single point with independent-particle optics (14 atoms, 240 k-points, 120-point k-mesh for the optics, 164 bands, k·p interpolation between the k-points): 70 s on 16 vCPUs (Intel Xeon)."]}}